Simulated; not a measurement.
{"formula": "ScPtGaSi", "space_group": "C2/m", "property": "electric field gradients and quadrupole couplings", "method": {"name": "r²SCAN", "program": "dft", "known_error": "These runs use's own PAW data, which differ from the ground state's."}, "notes": ["The gradients are for atoms at rest. Vzz is the tensor's principal value of largest size. A coupling is the size of eQVzz/h, for the isotope's tabulated quadrupole moment Q (Stone, IAEA, INDC(NDS)-0833, 2021).", "Spin–orbit coupling is left out, which can move the gradients at and beside Pt. In our tests it moved some heavy elements' by next to nothing, and Bi's in Bi₂Se₃ by over half.", "We haven't compared a gradient at Pt with measurement, so the known error doesn't cover it."], "caution": "Some of these results are doubtful; see the notes after them.", "values": {"sites": {"Sc": {"Vzz_1e21_V_per_m2": 2.06, "asymmetry": 0.96, "isotope": "45Sc", "quadrupole_coupling_size_MHz": 10.9, "highest_NQR_line_MHz": 2.11}, "Pt": {"Vzz_1e21_V_per_m2": 13.2, "asymmetry": 0.12, "Vzz_axis": "at 32° to its shortest bond (to Si)"}, "Ga": {"Vzz_1e21_V_per_m2": 2.52, "asymmetry": 0.06, "isotope": "69Ga", "quadrupole_coupling_size_MHz": 10.4, "highest_NQR_line_MHz": 5.21}, "Si": {"Vzz_1e21_V_per_m2": 1.73, "asymmetry": 0.75}}}, "structure": {"cell": {"a": 9.676, "b": 4.159, "c": 6.443, "beta": 91.68}, "sites": [["Sc", "4i", 0.0798, 0, 0.2558], ["Pt", "4i", 0.2062, 0, 0.7273], ["Ga", "4i", 0.3718, 0, 0.0462], ["Si", "4i", 0.3789, 0, 0.4488]], "relaxed_in": "r²SCAN", "starting_structure": "a calculated one from the Open Quantum Materials Database"}, "ground_state": {"method": "r²SCAN", "program": "dft", "energy_above_hull_meV_per_atom": 43, "magnetic_order": "none"}, "notes_on_the_results": {"notes": ["By Löwdin's projections in the DFT code, Pt's d orbitals hold 8.95 electrons, and dxy + dx²−y² − (dxz + dyz)/2 − dz² is +0.03, with z along the axis of Vzz. These counts move charge from anions to cations, so they compare only between sites with like neighbours, and to about 0.03 electron. A positive imbalance makes Vzz more positive, but uneven p orbitals, which aren't counted, often outweigh it.", "The gradient at Pt is what is left of large parts that cancel.", "At Sc, Ga and Si, a coarser mesh of k-points may change the gradient by up to a quarter, or by 0.04 × 10²¹ V/m² where it is small.", "Where the asymmetry is near 1, Vzz's sign and axis say little."]}, "run_times": {"this_property": ["r²SCAN single point with electric field gradients (8 atoms, 3,240 k-points): 24 s on 16 vCPUs (Intel Xeon).", "r²SCAN single point with electric field gradients on a coarser k-mesh as a check (8 atoms, 1,470 k-points): 46 s on 4 vCPUs (Intel Xeon).", "r²SCAN single point (8 atoms, 750 k-points): 13 s on 16 vCPUs (AMD EPYC).", "Together these used 13 vCPU-minutes."]}}